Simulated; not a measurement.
{"formula": "Na2CaPaS4", "space_group": "P2/m", "property": "band gap", "method": {"name": "HSE06, without phonons or spin–orbit coupling", "program": "dft", "known_error": "We have no test on such magnets, and in our tests on four magnetic dioxides of actinides HSE06 missed the measured gap by 0.3 eV on average."}, "notes": ["Whether the gap is direct is judged in the zone of the magnetic cell, which is twice as large as the crystal's primitive cell and folds its bands.", "Spin–orbit coupling, which is left out, splits a partly filled f shell, and may change this gap markedly.", "The remaining notes are on the crystal's structure and ground state.", "Few compounds of Pa have been made, so a missing competing phase is likelier than usual.", "A partly filled 5f shell has several states in r²SCAN, and a calculation can end in one that is up to 0.1 eV per atom above the lowest, with another gap and another ranking of the magnetic orders.", "r²SCAN puts the filled 5f levels of protactinium too high and the empty ones too low, so the real gap may be much wider than r²SCAN's.", "r²SCAN can choose the wrong magnetic order, or give one to a crystal that really has none."], "caution": "The crystal's structure or ground state is in some doubt; see the notes after the results.", "values": {"band_gap_eV": 2.06, "gap_type": "indirect, but nearly direct", "least_direct_gap_eV": 2.07, "band_gap_with_spin_orbit_eV": null}, "structure": {"cell": {"a": 6.994, "b": 4.085, "c": 6.992, "beta": 109.18}, "sites": [["Na", "1a", 0, 0, 0], ["Na", "1e", 0.5, 0.5, 0], ["Ca", "1f", 0, 0.5, 0.5], ["Pa", "1g", 0.5, 0, 0.5], ["S", "2m", 0.2546, 0, 0.7292], ["S", "2n", 0.265, 0.5, 0.2684]], "relaxed_in": "r²SCAN", "starting_structure": "a calculated one from the Alexandria database"}, "ground_state": {"method": "r²SCAN", "program": "dft", "energy_above_hull_meV_per_atom": 13, "band_gap_eV": 0.73, "band_gap_with_spin_orbit_eV": 0.59, "magnetic_order": "antiferromagnetic"}, "notes_on_the_results": {"notes": ["HSE06 with spin–orbit coupling isn't set up here for magnets. The change that the coupling makes in r²SCAN would leave a gap of 1.92 eV, but what it does to this partly filled shell there needn't hold in HSE06.", "The remaining notes are on the crystal's structure and ground state.", "The ground state's moments on protactinium are the spins alone, without the orbital moments that spin–orbit coupling brings. The real moments on protactinium, and their order, may be quite different, or they may vanish."]}, "run_times": {"this_property": ["HSE06 single point with band energies, 2 runs (16 atoms, 3×3×3 k-mesh, bands at 7 k-points, spin-polarised): 5.2 to 6.7 min each on 16 vCPUs (Intel Xeon).", "PBEsol+U single point, 3 runs (16 atoms, 8 k-points, spin-polarised): 20 s to 1.9 min each on 4 vCPUs (Intel Xeon), summing to 3.0 min.", "PBEsol+U search for the lowest filling of the orbitals (16 atoms, 8 k-points, spin-polarised, light settings): 4.5 min on 4 vCPUs (Intel Xeon).", "Together these used 3.7 vCPU-hours."]}}